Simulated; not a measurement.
{"formula": "Sr2In7Sn", "space_group": "P-4m2", "property": "electric field gradients and quadrupole couplings", "method": {"name": "r²SCAN", "program": "dft", "known_error": "In our tests on 74 crystals, 83 quadrupole couplings of various elements lay typically 10% from the measured ones, and within 25% four times in five, though small ones can be far off."}, "notes": ["The gradients are for atoms at rest. Vzz is the tensor's principal value of largest size. A coupling is the size of eQVzz/h, for the isotope's tabulated quadrupole moment Q (Stone, IAEA, INDC(NDS)-0833, 2021). A site's number counts its element's sites in the structure's order.", "Spin–orbit coupling is left out, which can move the gradients at and beside In and Sn. In our tests it moved some heavy elements' by next to nothing, and Bi's in Bi₂Se₃ by over half.", "The remaining notes are on the crystal's structure and ground state.", "r²SCAN puts grey tin, the reference for Sn, about 0.1 eV per atom too far below white tin, the metal (against the real difference in Mehl et al., arXiv:2010.07168). So a metal's formation energy can be about 0.1 eV too high for each Sn atom, as our fit to measured intermetallics also finds, with a wide scatter. That changes its energy above the hull only where elemental Sn is a competing phase."], "caution": "Some of these results are doubtful; see the notes after them.", "values": {"sites": {"Sr": {"Vzz_1e21_V_per_m2": 0.94, "asymmetry": 0.41, "isotope": "87Sr", "quadrupole_coupling_size_MHz": 6.95, "highest_NQR_line_MHz": 1.14}, "In1": {"Vzz_1e21_V_per_m2": -8.2, "asymmetry": 0.0, "Vzz_axis": "along c", "isotope": "115In", "quadrupole_coupling_size_MHz": 153, "highest_NQR_line_MHz": 25.5}, "In2": {"Vzz_1e21_V_per_m2": -9.16, "asymmetry": 0.0, "Vzz_axis": "along c", "isotope": "115In", "quadrupole_coupling_size_MHz": 171, "highest_NQR_line_MHz": 28.5}, "In3": {"Vzz_1e21_V_per_m2": -9.02, "asymmetry": 0.0, "Vzz_axis": "along c", "isotope": "115In", "quadrupole_coupling_size_MHz": 168, "highest_NQR_line_MHz": 28.1}, "In4": {"Vzz_1e21_V_per_m2": 5.85, "asymmetry": 0.82, "Vzz_axis": "at right angles to c", "isotope": "115In", "quadrupole_coupling_size_MHz": 109, "highest_NQR_line_MHz": 17.2}, "In5": {"Vzz_1e21_V_per_m2": -3.02, "asymmetry": 0.05, "Vzz_axis": "along c (towards a neighbouring In)", "isotope": "115In", "quadrupole_coupling_size_MHz": 56.4, "highest_NQR_line_MHz": 9.4}, "Sn": {"Vzz_1e21_V_per_m2": -11.8, "asymmetry": 0.0}}}, "structure": {"cell": {"a": 4.999, "c": 11.901}, "sites": [["Sr", "2g", 0, 0.5, 0.2494], ["In", "1a", 0, 0, 0], ["In", "1b", 0.5, 0.5, 0], ["In", "1c", 0.5, 0.5, 0.5], ["In", "2g", 0, 0.5, 0.6331], ["In", "2g", 0, 0.5, 0.8669], ["Sn", "1d", 0, 0, 0.5]], "relaxed_in": "r²SCAN", "starting_structure": "a guess, made by putting other elements into a known structure and scaling its cell"}, "ground_state": {"method": "r²SCAN", "program": "dft", "energy_above_hull_meV_per_atom": 26, "magnetic_order": "none"}, "notes_on_the_results": {"notes": ["By Löwdin's projections, In1's p orbital along the axis of Vzz holds 0.77 electrons, and the two across it 0.60 each on average; In2's p orbital along the axis of Vzz holds 0.77 electrons, and the two across it 0.60 each on average; In3's p orbital along the axis of Vzz holds 0.77 electrons, and the two across it 0.60 each on average. These counts move charge from anions to cations, so they compare only between sites with like neighbours, and to about 0.03 electron. In our tests an imbalance of under 0.2 electron followed the gradient poorly.", "At Sr and Sn, a coarser mesh of k-points may change the gradient by up to a quarter, or by 0.04 × 10²¹ V/m² where it is small.", "Where the asymmetry is near 1, Vzz's sign and axis say little."]}, "run_times": {"this_property": ["r²SCAN single point with electric field gradients, 2 runs (10 atoms): 15 s (648 k-points) and 24 s (1,352 k-points) on 16 vCPUs (AMD EPYC).", "r²SCAN single point (10 atoms, 294 k-points): 46 s on 4 vCPUs (AMD EPYC).", "Together these used 13 vCPU-minutes."]}}